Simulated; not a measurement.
{"material": "amorphous SiO₂/largely crystalline HfO₂ with an oxide layer of 75% Sr and 25% Mo", "family": "dipole layers between amorphous silica and largely crystalline hafnia", "design": {"dopant": "Sr", "codopant": "Mo", "share": 25}, "added_cations_1e14_per_cm2": {"Mo": 1.81, "Sr": 5.44}, "method": "Learned potentials made this structure. NEP89 quenched the two films, and PET-MAD relaxed them, and then, with every mass set to 25 u, melted the middle of the stack at 5000 K, held it at 3200 K for 4.5 ps, cooled it to 1400 K in 9 ps and then to 100 K, and relaxed it. r²SCAN at 500 eV (PAW, Γ point, dipole correction) then relaxed it for up to 12 steps, towards 0.12 eV/Å. Atoms tagged 0 stayed where the potentials put them, and those tagged 2 moved as one body. The undoped stacks' and crystalline oxides' values were calculated beforehand in the DFT code, with the same PAW files. A threshold shift is the vacuum step of a blank, which is the same stack with a layer of HfO₂, less this stack's.", "check_against_measurements": "This method missed its check: for six elements, differences between mean shifts were 0.32 V off, where 0.25 was allowed and predicting no change gives 0.44. That supports a large change's direction, and not its size. The other quantities are unchecked. No measured shift was compared for Mo. Measured with Sr alone, in other stacks: the most negative of five caps of unknown dose (Kirsch et al., Applied Physics Letters, 2008), whose shifts were 0.25 to 0.6 V in size (Sivasubramani et al., VLSI Symposium 2007).", "limits": "There is no silicon channel, gate metal or fixed charge, and the layer was put at the interface by hand. The potentials have no explicit long-range electrostatics. PET-MAD's energies favour large dipoles more than r²SCAN's do, so it probably exaggerates differences between layers. The slab's free faces can set its gap. The melt's height is fixed by an assumed volume for each oxide, which the added thickness mostly repeats.", "note": "This is one small glass. Its step scatters from glass to glass by 0.6 to 1.2 V, depending on the layer, so only the mean of many is a prediction. A state's shares are as the DFT code divides it among the atoms, and another division would give other shares.", "zero_of_the_shifts": "The blank only adds HfO₂ to HfO₂, which should shift nothing, yet its vacuum step lies 0.26 ± 0.05 V from that of the stack with no layer, for an unknown cause. So the zero of these shifts is unsure by about that much, and those from the blank were mostly more negative than the measured ones.", "threshold_shift_of_all_cells_V": {"mean": -0.851, "standard_error": 0.081, "cells": 127, "mean_from_the_stack_with_no_layer": -0.588}, "r2SCAN": {"vacuum_step_hafnia_less_silica_eV": 0.338, "slab_gap_eV": 2.444, "highest_filled_state_shares": {"O": 0.95, "Si": 0.0, "Hf": 0.05, "Sr": 0.0, "Mo": 0.0}, "lowest_empty_state_shares": {"O": 0.41, "Si": 0.0, "Hf": 0.04, "Sr": 0.01, "Mo": 0.54}, "threshold_shift_V": -2.337, "largest_force_left_eV_per_angstrom": 0.064, "dopants": {"Mo": {"effective_coordination_number": 3.92, "oxygen_bond_angstrom": 1.766, "share_of_its_oxygens_on_Si": 0.0, "share_of_its_oxygens_on_Hf": 0.75}, "Sr": {"effective_coordination_number": 5.73, "oxygen_bond_angstrom": 2.553, "share_of_its_oxygens_on_Si": 0.5, "share_of_its_oxygens_on_Hf": 0.59}}, "Si_O_Si_bridges": 43, "oxygens_on_one_Si": 10, "O_O_bonds": 0}, "HSE06_on_that_structure": {"vacuum_step_hafnia_less_silica_eV": 0.298, "slab_gap_eV": 3.514}, "structure_from_the_learned_potentials": {"cell_angstrom": [10.5, 10.5, 29.0], "elements": "O O O O Si O O Si O O O Si O O Si O O Si O O O O O O O O O O Si O Si O Si O O Si O Si O O O O Si O Si O O Si O O Si Si Si O O Si O O O O O Si Si O Si Si O Si Si Si O O O O O O O O O O O Hf Hf O Hf Hf O O O O O O O O O O O O O Hf O Hf O Hf O O O Hf O O O O Hf O O O O O Hf O Hf O Hf Hf Hf Hf Hf Hf Hf Hf O O O Hf Hf O O Hf O O O Hf O Hf Sr O Sr O O O O Sr O Mo O O Sr O O Sr O Mo Sr O", "tags": "10111101010011110011001101001001100010001001010101010111000000010100100111211111222121211122212122222212121112221111221211211111212212222222111211111111111111111111", "positions_angstrom": [[1.202, 1.745, 9.806], [8.316, 8.392, 5.194], [4.743, 3.884, 11.491], [1.406, 0.149, 11.958], [1.342, 1.653, 11.43], [2.016, 2.458, 19.364], [6.318, 6.711, 5.015], [4.302, 2.355, 11.32], [1.421, 1.264, 5.269], [6.404, 0.539, 9.907], [6.534, 1.057, 5.694], [5.37, 5.598, 5.707], [4.017, 9.658, 9.922], [4.281, 5.383, 9.518], [8.397, 8.932, 11.257], [0.104, 2.593, 11.908], [9.181, 1.003, 5.335], [1.27, 0.757, 8.566], [7.525, 10.126, 12.02], [7.974, 2.136, 11.412], [0.269, 9.429, 5.47], [5.67, 9.144, 5.502], [7.942, 7.581, 11.947], [3.168, 7.541, 8.635], [2.613, 5.385, 7.31], [5.341, 5.603, 16.901], [7.86, 4.992, 7.871], [8.038, 2.604, 7.052], [4.028, 5.366, 11.226], [3.978, 0.631, 5.47], [2.709, 4.539, 5.926], [9.174, 6.186, 9.752], [2.674, 8.761, 9.598], [3.137, 3.019, 6.223], [5.168, 0.045, 7.767], [8.206, 8.943, 8.094], [1.478, 9.706, 9.024], [0.126, 0.5, 5.853], [1.202, 4.577, 5.334], [2.591, 0.856, 7.639], [1.97, 8.241, 10.966], [9.595, 8.329, 7.516], [6.825, 8.054, 5.776], [0.043, 5.137, 14.752], [2.78, 1.459, 6.138], [4.2, 1.784, 9.788], [8.992, 4.563, 5.532], [3.812, 5.186, 16.598], [10.44, 6.802, 5.541], [5.447, 1.457, 12.094], [10.389, 5.257, 6.014], [0.905, 9.106, 11.948], [3.793, 6.082, 8.151], [9.964, 9.235, 11.128], [9.341, 3.664, 9.788], [6.858, 0.981, 11.401], [3.939, 5.173, 5.038], [8.042, 10.459, 7.529], [7.034, 8.044, 7.405], [0.086, 0.824, 7.465], [4.993, 6.322, 7.108], [9.786, 8.22, 5.9], [7.77, 4.099, 6.522], [7.908, 8.832, 9.665], [9.235, 4.966, 8.741], [4.904, 0.379, 9.31], [6.305, 4.276, 5.863], [5.329, 0.082, 6.144], [9.167, 3.234, 11.375], [7.97, 1.132, 6.417], [10.423, 5.112, 7.649], [0.686, 8.198, 13.195], [2.533, 5.306, 11.785], [7.2, 3.31, 19.376], [5.741, 7.032, 23.931], [9.559, 7.154, 20.32], [4.371, 7.264, 20.255], [5.014, 2.466, 18.008], [4.607, 0.134, 20.278], [4.566, 3.389, 20.4], [8.504, 1.781, 22.168], [1.784, 8.778, 23.557], [4.37, 0.029, 22.458], [9.881, 7.485, 16.278], [9.618, 3.531, 22.458], [0.351, 1.464, 19.787], [5.782, 5.275, 21.975], [9.46, 1.758, 18.085], [7.294, 9.148, 16.202], [7.685, 6.504, 15.011], [8.183, 7.027, 23.983], [2.931, 0.028, 23.981], [3.255, 5.279, 22.169], [9.918, 3.339, 20.226], [0.49, 7.03, 23.929], [7.916, 4.468, 16.818], [5.741, 3.528, 23.932], [0.533, 8.777, 21.972], [2.932, 3.528, 23.985], [1.783, 5.278, 23.557], [8.182, 0.028, 23.981], [7.036, 8.777, 23.558], [10.416, 4.97, 17.906], [1.784, 1.776, 23.557], [9.997, 0.11, 16.129], [0.532, 5.279, 21.971], [6.947, 10.46, 19.048], [8.527, 8.715, 19.956], [4.017, 3.702, 15.86], [3.254, 1.78, 22.168], [8.506, 8.778, 22.168], [8.503, 5.279, 22.167], [8.483, 4.684, 14.552], [9.528, 10.464, 20.388], [4.628, 9.394, 14.817], [8.879, 4.426, 12.45], [8.182, 3.53, 23.984], [5.782, 1.77, 21.975], [5.252, 8.874, 19.574], [0.531, 1.77, 21.973], [0.729, 6.024, 16.463], [6.708, 3.795, 14.5], [7.034, 1.777, 23.559], [6.169, 3.452, 16.328], [3.044, 2.691, 17.768], [8.958, 3.636, 18.485], [0.582, 9.053, 17.411], [7.985, 0.246, 17.321], [4.369, 3.53, 22.461], [5.755, 1.934, 19.848], [2.932, 7.028, 23.982], [5.782, 8.776, 21.974], [9.128, 9.004, 18.08], [9.62, 0.029, 22.456], [7.034, 5.278, 23.559], [3.254, 8.778, 22.168], [0.491, 3.53, 23.927], [4.37, 7.03, 22.458], [5.742, 0.03, 23.93], [0.49, 0.029, 23.929], [1.135, 10.474, 18.602], [7.952, 7.458, 16.773], [7.008, 1.653, 16.462], [9.62, 7.029, 22.456], [6.783, 6.508, 9.993], [1.169, 1.566, 14.243], [6.146, 7.777, 13.562], [3.062, 4.75, 18.003], [1.267, 2.762, 16.599], [9.311, 2.723, 15.065], [3.47, 0.996, 16.454], [5.678, 5.359, 19.505], [5.046, 6.483, 11.765], [3.696, 9.771, 16.222], [2.776, 2.287, 11.94], [6.952, 7.718, 18.945], [2.292, 4.026, 13.92], [4.414, 9.029, 17.709], [1.41, 7.359, 17.936], [1.451, 5.73, 19.81], [2.707, 5.947, 15.697], [0.154, 1.742, 15.61], [0.13, 6.265, 11.857], [2.054, 9.181, 15.933]]}, "structure_after_r2SCAN": {"cell_angstrom": [10.5, 10.5, 29.0], "elements": "O O O O Si O O Si O O O Si O O Si O O Si O O O O O O O O O O Si O Si O Si O O Si O Si O O O O Si O Si O O Si O O Si Si Si O O Si O O O O O Si Si O Si Si O Si Si Si O O O O O O O O O O O Hf Hf O Hf Hf O O O O O O O O O O O O O Hf O Hf O Hf O O O Hf O O O O Hf O O O O O Hf O Hf O Hf Hf Hf Hf Hf Hf Hf Hf O O O Hf Hf O O Hf O O O Hf O Hf Sr O Sr O O O O Sr O Mo O O Sr O O Sr O Mo Sr O", "tags": "10111101010011110011001101001001100010001001010101010111000000010100100111211111222121211122212122222212121112221111221211211111212212222222111211111111111111111111", "positions_angstrom": [[1.222, 1.764, 9.777], [8.316, 8.392, 5.194], [4.772, 3.888, 11.454], [1.489, 0.116, 11.843], [1.366, 1.638, 11.399], [2.026, 2.333, 19.08], [6.318, 6.711, 5.015], [4.336, 2.362, 11.287], [1.421, 1.264, 5.269], [6.382, 0.454, 9.915], [6.534, 1.057, 5.694], [5.37, 5.598, 5.707], [3.965, 9.663, 9.906], [4.297, 5.382, 9.5], [8.415, 8.926, 11.239], [0.114, 2.583, 11.846], [9.181, 1.003, 5.335], [1.27, 0.757, 8.566], [7.474, 10.054, 12.026], [8.029, 2.012, 11.311], [0.269, 9.429, 5.47], [5.67, 9.144, 5.502], [8.046, 7.546, 11.918], [3.16, 7.54, 8.613], [2.613, 5.385, 7.31], [5.349, 5.417, 16.598], [7.86, 4.992, 7.871], [8.038, 2.604, 7.052], [4.04, 5.368, 11.204], [3.978, 0.631, 5.47], [2.709, 4.539, 5.926], [9.211, 6.165, 9.763], [2.64, 8.746, 9.574], [3.137, 3.019, 6.223], [5.168, 0.045, 7.767], [8.206, 8.943, 8.094], [1.456, 9.696, 8.987], [0.126, 0.5, 5.853], [1.202, 4.577, 5.334], [2.591, 0.856, 7.639], [1.913, 8.206, 10.918], [9.595, 8.329, 7.516], [6.825, 8.054, 5.776], [0.014, 5.06, 14.447], [2.78, 1.459, 6.138], [4.242, 1.797, 9.753], [8.992, 4.563, 5.532], [3.817, 5.045, 16.284], [10.44, 6.802, 5.541], [5.466, 1.461, 12.072], [10.389, 5.257, 6.014], [0.874, 9.118, 11.875], [3.793, 6.082, 8.151], [9.942, 9.375, 11.069], [9.328, 3.604, 9.688], [6.854, 0.923, 11.392], [3.939, 5.173, 5.038], [8.042, 10.459, 7.529], [7.034, 8.044, 7.405], [0.086, 0.824, 7.465], [4.993, 6.322, 7.108], [9.786, 8.22, 5.9], [7.77, 4.099, 6.522], [7.91, 8.799, 9.658], [9.235, 4.966, 8.741], [4.888, 0.358, 9.308], [6.305, 4.276, 5.863], [5.329, 0.082, 6.144], [9.165, 3.167, 11.266], [7.97, 1.132, 6.417], [10.423, 5.112, 7.649], [0.592, 8.246, 13.129], [2.536, 5.283, 11.72], [7.207, 3.119, 18.952], [5.79, 6.867, 23.539], [9.564, 7.012, 19.919], [4.405, 7.118, 19.844], [4.989, 2.234, 17.637], [4.626, -0.041, 19.887], [4.603, 3.222, 19.998], [8.552, 1.616, 21.777], [1.832, 8.612, 23.166], [4.418, -0.136, 22.066], [9.921, 7.39, 15.924], [9.666, 3.366, 22.066], [0.366, 1.33, 19.421], [5.83, 5.11, 21.583], [9.496, 1.653, 17.636], [7.297, 9.01, 15.832], [7.669, 6.375, 14.807], [8.231, 6.862, 23.592], [2.98, -0.137, 23.59], [3.303, 5.114, 21.778], [9.914, 3.164, 19.849], [0.539, 6.865, 23.538], [7.894, 4.238, 16.463], [5.79, 3.363, 23.541], [0.582, 8.612, 21.581], [2.98, 3.363, 23.594], [1.831, 5.113, 23.166], [8.231, -0.137, 23.59], [7.084, 8.612, 23.167], [10.357, 4.928, 17.587], [1.832, 1.611, 23.166], [9.964, -0.048, 15.749], [0.58, 5.114, 21.58], [6.973, 10.311, 18.666], [8.528, 8.577, 19.606], [3.998, 3.559, 15.545], [3.303, 1.615, 21.777], [8.554, 8.613, 21.777], [8.551, 5.114, 21.776], [8.418, 4.564, 14.355], [9.572, 10.305, 19.989], [4.606, 9.469, 14.416], [8.792, 4.382, 12.257], [8.231, 3.365, 23.593], [5.83, 1.605, 21.584], [5.259, 8.723, 19.145], [0.58, 1.604, 21.582], [0.739, 5.929, 16.159], [6.675, 3.644, 14.189], [7.083, 1.612, 23.168], [6.125, 3.245, 16.003], [3.024, 2.563, 17.476], [8.972, 3.505, 18.126], [0.597, 8.946, 17.012], [8.003, 0.112, 16.932], [4.417, 3.364, 22.07], [5.773, 1.747, 19.472], [2.98, 6.863, 23.591], [5.831, 8.611, 21.583], [9.148, 8.882, 17.726], [9.668, -0.136, 22.064], [7.083, 5.113, 23.168], [3.303, 8.613, 21.776], [0.54, 3.365, 23.536], [4.418, 6.865, 22.067], [5.79, -0.136, 23.539], [0.539, -0.136, 23.538], [1.158, 10.417, 18.138], [8.002, 7.376, 16.515], [6.969, 1.448, 16.049], [9.668, 6.864, 22.064], [6.828, 6.433, 10.049], [1.18, 1.44, 14.035], [6.217, 7.838, 13.501], [3.05, 4.621, 17.682], [1.243, 2.733, 16.311], [9.323, 2.59, 14.744], [3.327, 0.906, 16.122], [5.715, 5.193, 19.147], [5.056, 6.487, 11.736], [3.66, 9.708, 15.839], [2.804, 2.276, 11.878], [6.985, 7.56, 18.518], [2.231, 3.887, 13.767], [4.428, 8.926, 17.284], [1.442, 7.28, 17.588], [1.514, 5.677, 19.467], [2.717, 5.818, 15.387], [0.132, 1.63, 15.38], [0.11, 6.227, 11.935], [2.067, 9.016, 15.527]]}, "run_times": ["melt and quench of 2 cells with the learned potential PET-MAD, 64 runs (164 atoms): 2,013 to 4,847 s each on 4 vCPUs (AMD EPYC, Intel Xeon).", "r²SCAN relaxation, 128 runs (164 atoms): 104 to 1,006 s each on 16 vCPUs (AMD EPYC, Intel Xeon).", "HSE06 single point, 4 runs (164 atoms): 482 to 941 s each on 16 vCPUs (AMD EPYC, Intel Xeon)."]}